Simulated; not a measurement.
{"formula": "La2YMg", "space_group": "P4mm", "property": "relaxed structure and formation energy", "method": {"name": "r²SCAN", "program": "dft", "known_error": "On alloys and other crystals with few anions or none in our tests, it missed measured formation enthalpies by 0.05 eV per atom and volumes by 1.5% on average. Its competing phases and elements may have used any of our builds. Put on one zero, their energies agreed within 0.13 meV per atom in nine of ten, but about one magnetic run in fifty ended in another state."}, "notes": ["A learned potential took the relaxation's first steps, and DFT finished it. No distortion of lower symmetry was looked for, except any that an order of spins or orbitals brings, so the crystal may be unstable against one.", "The hull is built from a list of measured and predicted phases of these elements, in the same method. Most of those were relaxed by a learned potential and then loosely by DFT, which in a few left the potential's cell as it was.", "In our tests the cohesive energies of 22 transition metals missed by 0.4 eV per atom on average, and a compound carries its elements' errors in proportion.", "The states at the Fermi level are averaged over about 0.1 eV.", "A label such as La1 counts that element's sites, in the structure's order.", "The formation energy is relative to double hcp La, hcp Y (ferromagnetic in r²SCAN, unlike the real metal; the moments lower that metal by about 40 meV per Y atom) and hcp Mg.", "r²SCAN can give a metal moments that are too large, or that the real one lacks, and can choose the wrong order."], "structure": {"cell": {"a": 3.812, "c": 9.227}, "sites": [["La", "1a", 0, 0, 0], ["La", "1b", 0.5, 0.5, 0.2812], ["Y", "1a", 0, 0, 0.5522], ["Mg", "1b", 0.5, 0.5, 0.7609]], "relaxed_in": "r²SCAN", "before_relaxation": {"source": "a calculated one from the Alexandria database", "space_group": "P4mm", "cell": {"a": 3.777, "c": 9.135}, "sites": [["La", "1a", 0, 0, 0], ["La", "1b", 0.5, 0.5, 0.2818], ["Y", "1a", 0, 0, 0.5525], ["Mg", "1b", 0.5, 0.5, 0.7616]]}}, "values": {"formation_energy_eV_per_atom": -0.053, "energy_above_hull_meV_per_atom": 16, "cohesive_energy_eV_per_atom": 3.48, "band_gap_eV": 0.0, "states_at_fermi_level_per_eV_per_atom": 0.88, "unenhanced_sommerfeld_coefficient_mJ_per_K2_per_mol_of_atoms": 2.07, "density_g_per_cm3": 4.84, "volume_Å3_per_atom": 33.52, "magnetic_order": "antiferromagnetic", "kind_of_order_is_decided_in_this_method": true, "net_moment_μB_per_formula_unit": 0.0, "dimensions_of_bonding": 3, "is_polar": true, "nearest_neighbours_Å": {"Y–Mg": 3.31, "La–Mg": 3.48, "La–Y": 3.68}, "neighbours": {"La1": "4 Mg at 3.48 Å and 8 La (4 at 3.74 and 4 at 3.81 Å)", "La2": "4 Y at 3.68 Å and 8 La (4 at 3.74 and 4 at 3.81 Å) [cuboctahedron]", "Y": "4 Mg at 3.31 Å, 4 La at 3.68 Å and 4 Y at 3.81 Å", "Mg": "4 Y at 3.31 Å and 4 La at 3.48 Å"}, "shortest_distances_of_other_pairs_Å": {"Mg–Mg": 3.81}, "lowest_mixture_of_other_formulas": [{"formula": "La4Mg", "space_group": "I4/mmm", "share_of_atoms": 0.417, "formation_energy_eV_per_atom": -0.065, "structure_is_from": "the Materials Project"}, {"formula": "LaMg", "space_group": "Pm-3m", "share_of_atoms": 0.333, "formation_energy_eV_per_atom": -0.125, "structure_is_from": "the Materials Project"}, {"formula": "Y", "share_of_atoms": 0.25}], "energy_above_that_mixture_meV_per_atom": 16}, "notes_on_the_results": {"notes": ["Another structure of this formula, one from Alexandria in space group I4/mmm, is level with the crystal, and has nearly the same volume."]}, "run_times": {"relaxation_and_ground_state": ["The learned potential PET-MAD, first guess at the structure, which DFT may not use (4 atoms): 14 s on 4 vCPUs (Intel Xeon).", "r²SCAN single point, 16 runs: from 9 s (4 atoms, 300 k-points, light settings) to 41 s (8 atoms, 192 k-points, spin-polarised, light settings) on 4 vCPUs (AMD EPYC), summing to 6.0 min.", "r²SCAN single point (8 atoms, 784 k-points, spin-polarised): 42 s on 16 vCPUs (Intel Xeon).", "r²SCAN relaxation (4 atoms, 294 k-points, spin-polarised, 5 steps): 35 s on 4 vCPUs (AMD EPYC).", "r²SCAN relaxation (4 atoms, 1,568 k-points, spin-polarised, 5 steps): 34 s on 16 vCPUs (AMD EPYC).", "r²SCAN single point with band energies (8 atoms, 784 k-points, bands at 111 k-points, spin-polarised): 43 s on 16 vCPUs (AMD EPYC).", "Together these used 59 vCPU-minutes."]}}